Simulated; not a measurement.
{"material": "amorphous Ge₃Sb₂Te₆", "nominal_atomic_percent": {"Ge": 27.27, "Sb": 18.18, "Te": 54.55}, "how_its_cells_were_made": "A learned potential (a NEP) cooled 6 melts of about 99 atoms (starting temperature 1200 K) at 0.7 to 6.3 K/ps, under 0.3 GPa, and another, PET-MAD, annealed them. VASP, in r²SCAN+rVV10 without spin, then relaxed each glass's atoms and volume at 0 K. The melts were cooled under a load, which was chosen to bring six trial glasses near their measured densities. So fast a quench leaves more disorder than a real glass has, and the composition may really crystallise or unmix.", "remarks": ["Some of these results are doubtful; see the notes after them."], "cell": "Number 1 of 5. One cell's values scatter about the glass's.", "atoms_in_the_cell": {"Ge": 27, "Sb": 18, "Te": 54}, "structure": {"method": "A learned potential's quench, last relaxed in r²SCAN+rVV10 by our DFT code.", "cubic_cell_side_angstrom": 14.72, "positions_angstrom": {"Ge": [[4.95, 2.17, 6.76], [0.12, 10.17, 3.4], [10.11, 1.49, 0.83], [1.36, 0.62, 2.34], [6.87, 3.27, 7.83], [11.62, 5.62, 13.94], [6.02, 11.45, 14.56], [12.3, 3.52, 5.51], [0.92, 2.25, 9.14], [12.13, 7.69, 10.18], [5.39, 13.91, 11.62], [12.52, 5.34, 9.44], [3.33, 0.51, 13.88], [8.52, 3.21, 3.84], [7.02, 3.01, 10.34], [12.46, 9.23, 6.1], [9.8, 4.8, 12.38], [12.19, 2.27, 1.98], [3.08, 11.63, 5.78], [11.15, 1.09, 8.48], [14.39, 4.1, 10.53], [9.33, 11.9, 8.22], [14.38, 8.83, 13.99], [10.13, 9.71, 7.31], [9.47, 5.97, 7.51], [3.38, 14.1, 5.75], [1.16, 10.99, 7.45]], "Sb": [[5.45, 1.83, 12.84], [3.44, 3.61, 2.19], [7.95, 8.42, 13.58], [5.06, 9.39, 8.81], [7.09, 5.14, 0.56], [3.32, 3.94, 5.56], [3.33, 5.87, 9.68], [12.91, 12.35, 9.9], [1.98, 9.4, 11.66], [3.1, 7.17, 0.0], [9.64, 14.27, 11.93], [4.78, 6.47, 5.71], [13.52, 14.26, 13.92], [6.81, 13.03, 8.09], [11.65, 12.79, 3.04], [7.98, 10.18, 3.01], [13.44, 6.42, 2.84], [0.67, 2.98, 1.26]], "Te": [[8.71, 8.13, 5.7], [1.21, 0.61, 4.93], [11.65, 0.7, 4.11], [1.51, 4.48, 7.69], [12.35, 0.36, 10.84], [13.02, 9.78, 1.46], [8.07, 0.52, 9.69], [3.25, 12.89, 12.79], [10.79, 8.47, 3.85], [7.01, 13.87, 13.83], [13.52, 11.61, 5.22], [9.16, 12.33, 4.42], [0.11, 6.29, 0.31], [13.91, 11.77, 12.63], [13.73, 9.27, 8.81], [5.57, 10.8, 6.23], [11.77, 8.07, 12.76], [3.04, 11.3, 9.47], [9.06, 2.39, 13.29], [5.71, 11.94, 2.53], [1.2, 1.84, 13.33], [13.04, 3.53, 12.64], [0.09, 7.95, 4.83], [5.67, 0.41, 4.94], [3.06, 6.51, 2.76], [7.29, 5.68, 12.2], [10.72, 4.33, 2.91], [9.6, 8.08, 9.37], [6.5, 11.67, 10.55], [12.29, 5.97, 6.89], [14.59, 4.14, 4.14], [4.32, 4.17, 14.26], [4.47, 8.07, 11.58], [2.5, 9.97, 14.54], [13.55, 1.85, 7.39], [8.96, 2.53, 6.36], [1.1, 6.16, 11.43], [0.09, 13.22, 1.51], [9.5, 7.0, 0.74], [6.45, 5.87, 7.98], [7.83, 1.34, 2.14], [2.91, 7.9, 7.51], [3.9, 0.35, 1.7], [5.95, 7.79, 0.83], [6.94, 5.25, 3.67], [11.32, 13.33, 7.28], [2.83, 10.85, 3.23], [10.75, 13.68, 0.2], [10.06, 11.52, 10.77], [10.22, 4.1, 9.84], [0.57, 13.44, 8.45], [3.55, 0.43, 8.19], [8.72, 10.84, 0.33], [4.23, 2.95, 10.49]]}}, "density": {"method": "The volume that VASP's r²SCAN+rVV10 gave after the learned potential's quench.", "known_error": "It was about 4% under the measured density in 32 chalcogenide glasses and films.", "g_per_cm3": 5.75}, "thermal_conductivity": {"method": "Calculated by the harmonic theory of Allen and Feldman, in r²SCAN+rVV10 without spin, by our plane-wave PAW DFT code. That relaxed the cell's atoms again at its volume, to 0.003 eV/Å, and found its force constants by perturbation theory, at 300 eV and Γ. They were interpolated to 4×4×4 wavevectors. The long-ranged forces of the Born charges are left out in this cell, where the filled and empty levels at that k-point, which may be a defect's, lie within 0.5 eV, and the levels there are smeared by 0.05 eV. A mode's diffusivity sums its couplings to the others by the heat flux, and we gave that sum's delta function a Gaussian's standard deviation of 0.3 meV, which is four spacings of the lower half of the modes. The modes have Bose–Einstein statistics, and the structure is frozen at every temperature. Anharmonicity, the long free paths of sound waves, any electrons' heat and a film's interfaces are left out.", "known_error": "It usually reads low, and it failed its check on changes. For about 35 chalcogenide glasses and films at room temperature, it gave a median of about 0.75 of the measured value, and 0.6 to 1.15 for eight in ten. Most bulk selenides read about 0.7, as did Ge₂Sb₂Te₅, the best-measured film, while one laboratory's films and two Te-rich glasses mostly read high. It followed the changes among bulk Ge–Ga–Se glasses, but among like tellurides it did worse than assuming none. Other temperatures are unchecked, and many such glasses soften or crystallise below 600 K.", "at_300_k_w_per_m_k": 0.17, "along_x_y_and_z_at_300_k_w_per_m_k": [0.168, 0.171, 0.171], "by_temperature_w_per_m_k": {"100 K": 0.159, "150 K": 0.166, "200 K": 0.168, "250 K": 0.169, "300 K": 0.17, "400 K": 0.171, "500 K": 0.171, "600 K": 0.171}}, "notes_on_the_results": {"remarks": ["3 of the 6 melts showed Bragg peaks at first, and ended amorphous only when cooled again, faster.", "1 of the 6 melts ended with crystallites or stacked layers, and is left out."]}, "run_times": ["r²SCAN+rVV10 relaxation, perturbation theory and Allen–Feldman sums in our DFT code (99 atoms): 1,229 s on 16 vCPUs (AMD EPYC)."]}